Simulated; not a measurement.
{"formula": "K4MnSc3Te8", "space_group": "R-3m", "property": "relaxed structure and formation energy", "method": {"name": "r²SCAN+rVV10", "program": "dft"}, "notes": ["A learned potential took the relaxation's first steps, and DFT finished it. No distortion of lower symmetry was looked for, except any that an order of spins or orbitals brings, so the crystal may be unstable against one.", "The values with spin–orbit coupling rest on a further run, with no atom moved and the spins started along c. All the others leave it out.", "The hull is built from a list of measured and predicted phases of these elements, in the same method. Most of those were relaxed by a learned potential and then loosely by DFT, which in a few left the potential's cell as it was.", "In our tests the cohesive energies of 22 transition metals missed by 0.4 eV per atom on average, and a compound carries its elements' errors in proportion.", "The states at the Fermi level are averaged over about 0.1 eV.", "A label such as K1 counts that element's sites, in the structure's order.", "Our list of phases has no other structure of this formula, so none was compared.", "r²SCAN+rVV10 can give a metal moments that are too large, or that the real one lacks, and can choose the wrong order."], "caution": "Some of these results are doubtful; see the notes after them.", "structure": {"cell": {"a": 8.498, "c": 24.225}, "sites": [["K", "3a", 0, 0, 0], ["K", "9e", 0.5, 0, 0], ["Mn", "3b", 0, 0, 0.5], ["Sc", "9d", 0.5, 0, 0.5], ["Te", "6c", 0, 0, 0.2341], ["Te", "18h", 0.1643, 0.8357, 0.5655]], "relaxed_in": "r²SCAN+rVV10", "before_relaxation": {"source": "a calculated one from the Alexandria database", "space_group": "R-3m", "cell": {"a": 8.552, "c": 24.587}, "sites": [["K", "3a", 0, 0, 0], ["K", "9e", 0.5, 0, 0], ["Mn", "3b", 0, 0, 0.5], ["Sc", "9d", 0.5, 0, 0.5], ["Te", "6c", 0, 0, 0.2333], ["Te", "18h", 0.1631, 0.8369, 0.5643]]}}, "values": {"formation_energy_eV_per_atom": -1.291, "energy_above_hull_meV_per_atom": 33, "cohesive_energy_eV_per_atom": 3.78, "band_gap_eV": 0.0, "states_at_fermi_level_per_eV_per_atom": 0.2, "unenhanced_sommerfeld_coefficient_mJ_per_K2_per_mol_of_atoms": 0.46, "density_g_per_cm3": 4.49, "volume_Å3_per_atom": 31.57, "magnetic_order": "ferromagnetic", "kind_of_order_is_decided_in_this_method": false, "net_moment_μB_per_formula_unit": 4.02, "formation_energy_with_spin_orbit_eV_per_atom": -1.286, "band_gap_with_spin_orbit_eV": 0.0, "states_at_fermi_level_with_spin_orbit_per_eV_per_atom": 0.23, "dimensions_of_bonding": 3, "is_polar": false, "nearest_neighbours_Å": {"Mn–Te": 2.89, "Sc–Te": 2.94, "K–Te": 3.44}, "neighbours": {"K1": "6 Te at 3.49 Å [KTe₆ octahedron, angles 76 to 104°]", "K2": "6 Te (2 at 3.44 and 4 at 3.46 Å) [KTe₆ octahedron, angles 75 to 105°]", "Mn": "6 Te at 2.89 Å [MnTe₆ octahedron]", "Sc": "6 Te (4 at 2.94 and 2 at 2.95 Å) [ScTe₆ octahedron, angles 86 to 94°]", "Te1": "3 Sc at 2.95 Å and 3 K at 3.44 Å", "Te2": "1 Mn at 2.89 Å, 2 Sc at 2.94 Å and 3 K (2 at 3.46 and 1 at 3.49 Å)"}, "lowest_mixture_of_other_formulas": [{"formula": "KScTe2", "space_group": "R-3m", "share_of_atoms": 0.75, "formation_energy_eV_per_atom": -1.485, "structure_is_by_analogy": true}, {"formula": "K2Mn3Te4", "space_group": "Ibam", "share_of_atoms": 0.188, "formation_energy_eV_per_atom": -0.887, "structure_is_by_analogy": true}, {"formula": "K2Te5", "space_group": "C2/m", "share_of_atoms": 0.036, "formation_energy_eV_per_atom": -0.619, "structure_is_by_analogy": true}, {"formula": "K2Te3", "space_group": "Pnma", "share_of_atoms": 0.026, "formation_energy_eV_per_atom": -0.858, "structure_is_from": "the Materials Project"}], "energy_above_that_mixture_meV_per_atom": 33}, "notes_on_the_results": {"notes": ["Through its 6 Te, Mn shares edges with 6 Sc. Through its 6 Te, Sc shares edges with 2 Mn and 4 Sc. That count leaves out K.", "The formation energy is relative to bcc K, antiferromagnetic δ-Mn (lower in r²SCAN+rVV10 than its usual form), hcp Sc (ferromagnetic in r²SCAN+rVV10, unlike the real metal; the moments lower that metal by about 40 meV per Sc atom) and trigonal Te.", "The magnetic order is undecided, since the lowest states are too close to rank with confidence.", "The Mn ions lie on a symmetry axis and, by a rough count from the net moment, may have their d level partly filled. Uniform strains that split it led to no clearly lower state, but no run started from a Jahn–Teller distortion that alternates from ion to ion. So r²SCAN+rVV10 could have missed a gap that needs such a distortion, or an order of the orbitals or charges.", "Its Fermi level lies about 0.3 eV below a gap of about 0.9 eV, with 1 hole between them for every 16 atoms."], "on_the_method": {"known_error": "On compounds with a large volume per atom in our tests, it missed measured formation enthalpies by 0.06 eV per atom and volumes by 1.7% on average. Its competing phases and elements may have used any of our builds. Put on one zero, their energies agreed within 0.13 meV per atom in nine of ten, but about one magnetic run in fifty ended in another state."}}, "run_times": {"relaxation_and_ground_state": ["The learned potential PET-OMat, first guess at the structure, which DFT may not use (16 atoms): 15 s on 4 vCPUs (Intel Xeon).", "r²SCAN+rVV10 single point, 2 runs (16 atoms, 25 k-points, spin-polarised): 16 s (light settings) and 27 s on 4 vCPUs (Intel Xeon).", "r²SCAN+rVV10 single point, 13 runs (spin-polarised): from 5 s (16 atoms, 25 k-points, light settings) to 5.8 min (64 atoms, 64 k-points, light settings) on 16 vCPUs, summing to 11 min.", "r²SCAN+rVV10 relaxation (16 atoms, 108 k-points, spin-polarised, 5 steps): 33 s on 16 vCPUs (Intel Xeon).", "r²SCAN+rVV10 single point with band energies, 2 runs (16 atoms, 8×8×8 k-mesh, spin-polarised): 29 s (bands at 65 k-points) and 87 s (bands at 3 k-points) on 16 vCPUs.", "r²SCAN+rVV10 single point with density of states (16 atoms, 50 k-points, 400-point k-mesh for the density of states, spin-polarised): 12 s on 16 vCPUs (AMD EPYC).", "r²SCAN+rVV10+SOC single point with density of states (16 atoms, 50 k-points, 400-point k-mesh for the density of states): 29 s on 16 vCPUs (AMD EPYC).", "Together these used 3.8 vCPU-hours."]}}